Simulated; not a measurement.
{"formula": "C8H9NOS", "space_group": "P-1", "property": "refractive index and optical absorption", "method": {"name": "r²SCAN+rVV10 by independent particles, moved to HSE06's gap, without excitons, local fields, phonons or spin–orbit coupling", "program": "dft", "known_error": "In our tests on three crystals of molecules or rare-gas atoms the refractive index was 6 to 9% too high, partly because their relaxed cells are denser than the measured ones."}, "notes": ["Local fields, which are strong in a molecule or a molecular ion, would lower the index most along its bonds, and can halve the birefringence, though they hardly changed a carbonate's.", "The onsets rest on HSE06's gap, which is too narrow in such crystals, and leave out excitons, which lower a real edge and so take back much of that error, or reverse it. In our two tests, that gap lay 0.3 and 0.4 eV above the measured edge of absorption.", "Coordinates of k are in the reciprocal axes of the conventional cell.", "The remaining notes are on the crystal's structure and ground state.", "In a crystal of molecules, the gap in r²SCAN+rVV10 was typically 35 to 45% narrower than by G₀W₀ in our tests."], "structure": {"cell": {"a": 5.693, "b": 8.12, "c": 9.555, "alpha": 63.28, "beta": 76.71, "gamma": 83.33}, "sites": [["C", "2i", -0.0053, 0.2823, 0.4912], ["C", "2i", 0.0659, 0.2071, 0.228], ["C", "2i", 0.1458, 0.7039, 0.7337], ["C", "2i", 0.1803, 0.6665, 0.6017], ["C", "2i", 0.2047, 0.1923, 0.4524], ["C", "2i", 0.2408, 0.1541, 0.3215], ["C", "2i", 0.2858, 0.207, 0.9742], ["C", "2i", 0.3353, 0.6442, 0.1401], ["H", "2i", 0.0329, 0.9146, 0.903], ["H", "2i", 0.0315, 0.6891, 0.4059], ["H", "2i", 0.2808, 0.664, 0.8074], ["H", "2i", 0.2356, 0.5601, 0.1124], ["H", "2i", 0.2351, 0.77, 0.1321], ["H", "2i", 0.3441, 0.5966, 0.5716], ["H", "2i", 0.341, 0.1509, 0.5252], ["H", "2i", 0.4012, 0.0815, 0.2914], ["H", "2i", 0.3759, 0.5663, 0.2591], ["O", "2i", 0.4453, 0.3104, 0.979], ["N", "2i", 0.0959, 0.1647, 0.0958], ["S", "2i", 0.3116, 0.1423, 0.8275]], "relaxed_in": "r²SCAN+rVV10", "starting_structure": "a measured one from the Crystallography Open Database"}, "values": {"refractive_index_at_long_wavelengths": 1.81, "electronic_permittivity": 3.28, "refractive_index_at_589_nm": 1.86, "refractive_index_at_589_nm_by_polarisation": {"at 38° from b": 1.63, "at 11° from a": 1.85, "at 18° from c": 2.07}, "birefringence_at_long_wavelengths": 0.381, "birefringence_at_589_nm": 0.439, "abbe_number": 22, "onset_of_direct_absorption_at_1_per_μm_eV": 4.51, "onset_above_band_gap_eV": 0.04, "onset_of_direct_absorption_at_10_per_μm_eV": 4.69, "direct_absorption_at_589_nm_per_μm": 0, "efficiency_of_an_ideal_solar_cell_0.5_μm_thick_by_direct_absorption_percent": 0.0}, "ground_state": {"method": "r²SCAN+rVV10", "program": "dft", "energy_above_hull_meV_per_atom": 189, "magnetic_order": "none"}, "notes_on_the_results": {"notes": ["Every transition is moved up by 0.80 eV, which makes the least direct gap 4.47 eV, as in HSE06. That is also its band gap.", "The transition across r²SCAN+rVV10's least direct gap, at the zone-boundary point k = (0.5, 0.5, 0.5), is forbidden or nearly so: its Kane energy 2|p|²/m is under 0.01 eV. The first transition at that point whose mean Kane energy is 1 eV or more lies 0.21 eV higher.", "Some polarisation reaches 1 per μm at 4.49 eV, and at 4.78 eV all of them do, a spread of 0.29 eV. The first polarisation lies at 10° from c and the last at 38° from b, 82° apart.", "Up to 11 eV, the mean ε₂, smoothed by 0.1 eV, has peaks of 5.9 at 4.9 eV, 4.1 at 6.3 eV and 2.4 at 10.4 eV.", "The remaining notes are on the crystal's structure and ground state.", "Its volume ends 7% smaller than in the measured structure from which it began. The calculation leaves out thermal and zero-point expansion."]}, "run_times": {"this_property": ["HSE06 single point with band energies (40 atoms, 18 k-points, bands at 8 k-points): 27 s on 16 vCPUs (Intel Xeon).", "r²SCAN+rVV10 single point with independent-particle optics (40 atoms, 45 k-points, 153 bands, k·p interpolation between the k-points): 32 s on 16 vCPUs (AMD EPYC).", "r²SCAN+rVV10 single point with independent-particle optics (40 atoms, 45 k-points, 1 k-point for the optics, 60 empty bands): 15 s on 16 vCPUs (AMD EPYC).", "Together these used 20 vCPU-minutes."]}}